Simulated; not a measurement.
{"formula": "C10H8F5O4Re", "space_group": "P-1", "property": "orbital make-up of the electronic states", "method": {"name": "r²SCAN+rVV10, with Löwdin's projections of the states", "program": "our DFT code", "known_error": "In our tests on 61 crystals, our DFT code and VASP agreed within 0.05 eV on a centre and 1 point on a share nine times in ten, but another choice of orbitals often changes a share by 10 to 60% of itself, and typically moves a centre by 0.1 eV, or by 0.3 for an early metal's d and 0.7 for a metal's p."}, "notes": ["Our DFT code projects the states on free atoms' orbitals, made orthogonal by Löwdin's method, and our own script averages over energy, so counts and shares are approximate.", "A shell's centre is the mean energy of the middle 80% of its filled states, over all its element's atoms, and its marks are the means around their 10% and 90% points. Its count includes its share of the bonds, so a formally empty shell has one too.", "What a shell has below the lowest energy that is counted, as in the 2s bands of N, O and F, is left out, so its count can be short.", "Energies are from the valence-band top, and states are counted down to −12 eV. A shell may have gaps between its marks, so its centre is a mean and needn't be a level. Weight in a distant band can pull a mark far out, and the centre too.", "The shares of the highest filled and the lowest empty state are means over any states that are degenerate with them. Those within 0.3 eV can differ, since a flatter band nearby can outweigh that state.", "The rest of the states lies in shells that aren't named, such as most elements' outer s, or in no orbital, as between the atoms. Most metals' empty p shells aren't projected on, so their neighbours' counts and shares take in part of that weight.", "These states are calculated without spin–orbit coupling, which would split Re 5d.", "The remaining notes are on the crystal's structure and ground state.", "In a crystal of molecules, the gap in r²SCAN+rVV10 was typically 35 to 45% narrower than by G₀W₀ in our tests."], "structure": {"cell": {"a": 6.496, "b": 9.313, "c": 9.881, "alpha": 71.57, "beta": 83.46, "gamma": 80.26}, "sites": [["Re", "2i", 0.0467, 0.0869, 0.3368], ["H", "2i", 0.0391, 0.4668, 0.6898], ["H", "2i", 0.1469, 0.795, 0.22], ["H", "2i", 0.1462, 0.306, 0.8268], ["H", "2i", 0.1251, 0.6937, 0.4067], ["H", "2i", 0.2715, 0.3871, 0.5062], ["H", "2i", 0.3798, 0.1173, 0.5404], ["H", "2i", 0.4041, 0.0811, 0.7264], ["H", "2i", 0.4411, 0.3472, 0.6457], ["C", "2i", 0.0391, 0.7505, 0.3106], ["C", "2i", 0.1072, 0.347, 0.7152], ["C", "2i", 0.2347, 0.8038, 0.7695], ["C", "2i", 0.2892, 0.8356, 0.8883], ["C", "2i", 0.2991, 0.3196, 0.6167], ["C", "2i", 0.3155, 0.1505, 0.6346], ["C", "2i", 0.3665, 0.6882, 0.7289], ["C", "2i", 0.4035, 0.3516, 0.0854], ["C", "2i", 0.4578, 0.3908, 0.1995], ["C", "2i", 0.4675, 0.7613, 0.9598], ["O", "2i", 0.0994, 0.1181, 0.6644], ["O", "2i", 0.1041, 0.2542, 0.3467], ["O", "2i", 0.178, 0.9426, 0.4843], ["O", "2i", 0.1875, 0.0629, 0.188], ["F", "2i", 0.1726, 0.9418, 0.9391], ["F", "2i", 0.2299, 0.4222, 0.0203], ["F", "2i", 0.3259, 0.6445, 0.6193], ["F", "2i", 0.342, 0.5062, 0.2378], ["F", "2i", 0.4841, 0.201, 0.9296]], "relaxed_in": "r²SCAN+rVV10", "starting_structure": "a measured one from the Crystallography Open Database"}, "values": {"filled_shells": {"Re 5d": {"electrons_per_atom": 4.0, "centre_eV": -5.26, "lower_mark_eV": -6.8, "upper_mark_eV": -3.8}, "H 1s": {"electrons_per_atom": 0.7, "centre_eV": -4.66, "lower_mark_eV": -9.3, "upper_mark_eV": -1.4}, "C 2p": {"electrons_per_atom": 2.6, "centre_eV": -4.88, "lower_mark_eV": -9.5, "upper_mark_eV": -0.9}, "O 2p": {"electrons_per_atom": 4.6, "centre_eV": -3.54, "lower_mark_eV": -6.6, "upper_mark_eV": -1.2}, "F 2p": {"electrons_per_atom": 5.2, "centre_eV": -5.88, "lower_mark_eV": -9.2, "upper_mark_eV": -3.0}}, "shares_within_0.3_eV_of_the_valence_band_top_percent": {"C 2p": 71, "F 2p": 24, "O 2p": 3, "H 1s": 1, "the rest": 1}, "shares_within_0.3_eV_of_the_conduction_band_bottom_percent": {"Re 5d": 51, "O 2p": 40, "C 2p": 4, "F 2p": 1, "the rest": 4}, "shares_of_the_highest_filled_state_percent": {"C 2p": 69, "F 2p": 24, "O 2p": 4, "H 1s": 1, "the rest": 1}, "shares_of_the_lowest_empty_state_percent": {"Re 5d": 52, "O 2p": 38, "C 2p": 6, "F 2p": 1, "the rest": 4}}, "ground_state": {"method": "r²SCAN+rVV10", "program": "our DFT code", "energy_above_hull_meV_per_atom": 353, "magnetic_order": "none"}, "notes_on_the_results": {"notes": ["The remaining notes are on the crystal's structure and ground state.", "Its volume ends 6% smaller than in the measured structure from which it began. The calculation leaves out thermal and zero-point expansion."]}, "run_times": {"this_property": ["Our DFT code, r²SCAN+rVV10 single point with density of states (56 atoms, 36 k-points, 378-point k-mesh for the density of states): 4.3 min on 16 vCPUs (Intel Xeon)."]}}